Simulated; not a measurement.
{"formula": "Rb2Sr2WO6", "space_group": "C2/m", "property": "effective masses", "method": {"name": "r²SCAN without spin–orbit coupling or phonons, as the bare bands' conductivity masses, averaged over each edge's carriers at 300 K", "program": "The DFT code and BoltzTraP2 26.3.1", "known_error": "We have no test on bands as narrow as its holes', whose masses depend strongly on the functional, and whose real carriers often hop as small polarons, while in our tests the electrons' masses of 12 semiconductors were 8% off HSE06's."}, "notes": ["A carrier's mass is the harmonic mean over directions.", "The distance to the next band is the least at one k-point, among the states within 0.1 eV of the edge.", "Coordinates of k are in the reciprocal axes of the conventional cell.", "The remaining notes are on the crystal's structure and ground state.", "In a wide-gap oxide of Ti, V, Nb, Ta, Mo or W, the gap in r²SCAN is typically 0 to 15% below the measured edge of absorption, by our tests."], "structure": {"cell": {"a": 6.132, "b": 10.284, "c": 6.764, "beta": 106.18}, "sites": [["Rb", "4g", 0, 0.1674, 0], ["Sr", "4h", 0, 0.3372, 0.5], ["W", "2c", 0, 0, 0.5], ["O", "4i", 0.2062, 0, 0.3274], ["O", "8j", 0.1846, 0.1362, 0.6658]], "relaxed_in": "r²SCAN", "starting_structure": "a calculated one from the Alexandria database"}, "values": {"electron_mass_mₑ": 1.1, "electron_masses_by_direction_mₑ": {"at 5° from [101]": 0.77, "along b": 1.3, "at 11° from [10−1]": 1.4}, "electron_density_of_states_mass_mₑ": 1.2, "effective_density_of_conduction_states_at_300_K_per_cm3": 3.4e+19, "conduction_bottom_at": "Γ", "distance_to_the_next_conduction_band_eV": 0.37, "hole_mass_mₑ": 4.8, "hole_masses_by_direction_mₑ": {"along b": 3.3, "at 9° from a": 4.3, "at 9° from the normal to the ab plane": 12}, "hole_density_of_states_mass_mₑ": 5.6, "effective_density_of_valence_states_at_300_K_per_cm3": 3.4e+20, "valence_top_at": "zone-boundary point k = (0, 1, 0)", "distance_to_the_next_valence_band_eV": 0.1}, "ground_state": {"method": "r²SCAN", "program": "dft", "energy_above_hull_meV_per_atom": 63, "magnetic_order": "none"}, "run_times": {"this_property": ["r²SCAN single point with band energies (11 atoms, 48 k-points, bands at 88 k-points): 14 s on 4 vCPUs (Intel Xeon).", "r²SCAN single point with band energies, 4 runs (11 atoms, 48 k-points): from 7 s (bands at 211 k-points) to 13 s (bands at 320 k-points) on 16 vCPUs (Intel Xeon), summing to 37 s.", "BoltzTraP2, band interpolation and Boltzmann transport (11 atoms, 7 bands, 556 irreducible k-points): 12 s on 4 vCPUs (AMD EPYC).", "Together these used 12 vCPU-minutes."]}}